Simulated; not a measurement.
{"formula": "Ni2PtCu5", "space_group": "I4/mmm", "property": "Bader charges", "method": {"name": "r²SCAN, with Bader's analysis of the density", "program": "our DFT code", "known_error": "In our tests on over 100 crystals, our DFT code's and VASP's mean charges of an element differed by 0.01 e in the median, and by about 0.3 e at most, in perchlorates, where our DFT code's match a calculation with all the electrons."}, "notes": ["Sites are numbered by element in the order of the structure's list, and are given only where an element's atoms differ by 0.05 e or more.", "A Bader charge is not an oxidation state: in a salt it's usually smaller, and in an alloy it also counts how the atoms share the space.", "Our own script averages the atoms' charges, and gives any maximum of the density on a bond between two like atoms of a non-metal or metalloid to those atoms.", "Electrons between the atoms, as in an electride, count as an atom's unless the density has a maximum there.", "The values leave out spin–orbit coupling."], "caution": "The crystal's structure or ground state is in some doubt; see the notes after the results.", "values": {"mean_charges_e": {"Ni": -0.04, "Pt": -0.68, "Cu": 0.15}, "charges_of_unlike_sites_e": {"Cu1": 0.24, "Cu2": 0.13}, "mean_basin_volumes_Å3": {"Ni": 11.3, "Pt": 17.4, "Cu": 10.7}}, "structure": {"cell": {"a": 3.63, "c": 14.216}, "sites": [["Ni", "4e", 0, 0, 0.2495], ["Pt", "2a", 0, 0, 0], ["Cu", "2b", 0, 0, 0.5], ["Cu", "8g", 0, 0.5, 0.1315]], "relaxed_in": "r²SCAN", "starting_structure": "a calculated one from the Alexandria database"}, "ground_state": {"method": "r²SCAN", "program": "our DFT code", "energy_above_hull_meV_per_atom": 56, "magnetic_order": "ferromagnetic", "kind_of_order_is_decided_in_this_method": false}, "notes_on_the_results": {"notes": ["The remaining notes are on the crystal's structure and ground state.", "The magnetic order is undecided, since the lowest states are too close to rank with confidence. DFT often gives a metal weak moments that the real one lacks, so this one's may not be real."]}, "run_times": {"this_property": ["Our DFT code, r²SCAN single point with Bader charges (8 atoms, 1,024 k-points, spin-polarised): 2.0 min on 4 vCPUs (AMD EPYC)."]}}